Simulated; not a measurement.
{"formula": "Ho3InN", "space_group": "Pm-3m", "property": "optical response and colour of a metal", "method": {"name": "r²SCAN", "program": "our DFT code", "known_error": "In our tests on 21 metals, its reflectance near 633 nm missed the measured one by 4 percentage points in the median, but by 19 to 28 in copper, TiN and AuAl₂, and in an earlier test by 38 in VN."}, "notes": ["The spectrum is that of independent particles, without local fields or spin–orbit coupling. The free electrons' damping isn't calculated, but taken as 0.1 eV. The transitions between bands are smeared by 0.1 eV, and their lifetimes, which would smooth peaks and dips, are left out.", "A reflectance is a flat surface's at normal incidence, and the colour is that of its mirror reflection in daylight. They and ε are means over polarisations. The film is free-standing and has that mean ε, and the sunlight is AM1.5G. The sphere is far smaller than the wavelength, and a value for a range is a mean over photon energy. The dip is the lowest clear local minimum from 390 to 750 nm, and its place is only rough.", "The 4f electrons of Ho are held in the core, so every transition from or to them is missing.", "The lowest plasmon is taken as the first energy at which ε₁ rises through zero with an ε₂ under 2, or under 5 if that zero is sharp. The strongest peak of energy loss can lie far higher.", "The remaining notes are on the crystal's structure and ground state.", "Ho is calculated as trivalent, with its 4f electrons held in the core, so their moment and levels are left out. Its PAW file is pslibrary's, regenerated with an added f projector that was set by agreement with VASP."], "structure": {"cell": {"a": 4.76}, "sites": [["Ho", "3c", 0, 0.5, 0.5], ["In", "1a", 0, 0, 0], ["N", "1b", 0.5, 0.5, 0.5]], "relaxed_in": "r²SCAN", "starting_structure": "a measured one from the Crystallography Open Database"}, "values": {"unscreened_plasma_energy_of_free_electrons_eV": 3.31, "lowest_plasmon_eV": 0.75, "interband_onset_eV": 1.14, "width_of_clear_window_above_plasmon_eV": 0.38, "reflectance_percent": {"450 nm": 48, "550 nm": 56, "633 nm": 56, "650 nm": 56}, "permittivity_at_633_nm": {"ε1": 7.4, "ε2": 29}, "dip_in_reflectance": {"wavelength_nm": 460, "reflectance_percent": 47}, "interband_ε2": {"0.5 eV": 0.01, "0.75 eV": 0.0, "1 eV": 0.01, "1.25 eV": 5.5, "1.5 eV": 14, "2 eV": 28, "3 eV": 14, "5 eV": 8.6}, "colour_CIELAB": {"L*": 79, "a*": -2, "b*": 6, "C*": 6}, "sunlight_absorbed_by_an_opaque_piece_percent": 52, "daylight_through_a_10_nm_film_percent": 19, "absorption_of_a_small_sphere_in_water_um2_per_um3": {"400 to 700 nm": 14, "700 to 1350 nm": 1.7}, "mean_interband_ε2_from_800_to_2500_nm": 3.4}, "ground_state": {"method": "r²SCAN", "program": "our DFT code", "energy_above_hull_meV_per_atom": 0, "magnetic_order_without_4f_moments": "none"}, "notes_on_the_results": {"notes": ["With the transitions between bands, the lowest plasmon lies at 0.75 eV, where the mean ε₁ rises through zero and ε₂, with the free electrons' part, is 2.5. With such a loss a zero counts only if its width is under a fifth of its energy, and this one's width is 0.09 eV, which depends on the assumed damping.", "Up to 8 eV, the mean ε₂ of the transitions between bands has local peaks of 31 at 1.9 eV and 8.8 at 5.0 eV. It first reaches 1 at 1.14 eV. It stays under 1 from the plasmon up to 1.14 eV, which is a clear window of 0.38 eV.", "Between 0.5 and 5 eV, a small sphere of it in water absorbs with its most prominent peak at 0.70 eV, where its cross-section for each volume is 24 μm² per μm³ and ε is −3.4 + 3.1i. By 5 eV that cross-section has risen further, to 59. The sphere's plasmon needs ε₁ near −3.5 and a small ε₂."]}, "run_times": {"this_property": ["Our DFT code, r²SCAN single point with independent-particle optics (5 atoms, 9×9×9 k-mesh, 47 empty bands): 66 s on 4 vCPUs (AMD EPYC)."]}}